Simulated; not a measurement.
{"material": "amorphous Al₆₈Y₂₇Sr₅ oxide", "family": "amorphous high-κ oxides", "design": {"base": "Al", "second": "Sr", "second_percent": 5, "third": "Y", "third_percent": 27, "fourth": null, "fourth_percent": 0, "nitrogen": 0}, "nominal_atomic_percent": {"Al": 27.47, "O": 59.6, "Sr": 2.02, "Y": 10.91}, "method": "One cell of this glass, which learned potentials quenched from the melt and DFT then relaxed. One cell's values scatter about the glass's. Springs kept the hot anions from pairing. So fast a quench leaves more disorder than a real glass has, and the composition may really crystallise or unmix. VASP then calculated the cells in r²SCAN+rVV10 at one k-point, without spin. A cell counts as relaxed if no force is over 0.15 eV/Å. A learned potential proposes how the ions follow a strain or a field, and directions in which it slides are pinned. That can leave one cell's modulus a fifth too high. The moduli are Voigt's averages, an upper bound. Neighbours are counted within 1.32 times the cation's usual distance to its three nearest anions, and their means are over the cations. The mean bond length averages each kind of bond's median. The formation energy is from the elements' crystals and molecules, whose runs had their own cutoff and k-meshes, with no correction. The electrons' responses are plain r²SCAN's. The spectrum is of independent electrons on a finer mesh, with the empty bands raised by HSE06's shift. Tauc's line is fitted where α is 30,000 to 200,000 per cm, and no gap is given where it ends well below the cells' lowest transitions. The index is at 633 nm, from ε∞ in a finite field, with that spectrum's dispersion.", "check_against_measurements": {"summary": "Against measurements on dense films and bulk glasses of oxides and oxynitrides, this method's mean error, and its root-mean-square error in a change, were: density 1% low and 5% (45 cases); Young's modulus 18% low and 21% (29 cases); index 1% high and 3% (34 cases); dielectric constant κ 3% low and 37% (76 cases); Tauc gap 13% low and 23% (31 cases, and 1 with no value). Over amorphous materials of all sorts, they were 1% high and 2% for 50 bond lengths, and 1% high and 13% for 53 coordination numbers. No formation energy or thermal conductivity was compared.", "properties": {"density": {"bar": "met", "least_change_taken_as_resolved": "12%"}, "Young's modulus": {"bar": "missed, with an error in a change of 21% (23% among films), against a bar of 11% and 64% for predicting no change", "least_change_taken_as_resolved": "26%"}, "refractive index": {"bar": "missed, with an error in a change of 4.1% among films, against a bar of 3.5% and 19% for predicting no change", "least_change_taken_as_resolved": "7%"}, "dielectric constant κ": {"bar": "missed, with an error in a change of 37% (45% among films), against a bar of 15% and 90% for predicting no change", "least_change_taken_as_resolved": "57%"}, "Tauc gap": {"bar": "missed, with an error in a change of 23%, against a bar of 9% and 39% for predicting no change", "least_change_taken_as_resolved": "26%"}, "mean bond length": {"bar": "missed, with an error in a change of 2.7% among films, against a bar of 2% and 22% for predicting no change", "least_change_taken_as_resolved": "4%"}, "mean coordination number": {"bar": "missed, with an error in a change of 13% (15% among films), against a bar of 10% and 69% for predicting no change", "least_change_taken_as_resolved": "17%"}}}, "atoms_in_the_cell": {"Al": 27, "O": 59, "Sr": 2, "Y": 11}, "density_g_per_cm3": 3.772, "youngs_modulus_gpa": 107.914, "mean_coordination": 4.975, "mean_bond_length_angstrom": 2.044, "formation_energy_ev_per_atom": -3.402, "static_dielectric_constant": 10.941, "refractive_index": 1.759, "tauc_gap_ev": 5.656, "bulk_modulus_gpa": 90.636, "shear_modulus_gpa": 41.455, "electronic_dielectric_constant": 3.034, "hse06_gap_between_levels_at_gamma_ev": 5.108, "failures": [], "structure_from_the_learned_potential": {"cubic_cell_side_angstrom": 10.757, "positions_angstrom": {"Al": [[3.424, 5.58, 5.901], [4.604, 1.536, 9.15], [3.441, 4.621, 10.304], [3.803, 9.365, 2.378], [4.515, 7.508, 10.447], [0.746, 8.58, 1.13], [10.547, 9.792, 6.122], [0.673, 6.804, 3.696], [7.567, 7.423, 10.464], [9.189, 3.761, 8.975], [5.093, 3.041, 5.019], [3.942, 9.63, 8.431], [6.372, 5.498, 4.971], [6.732, 10.09, 3.265], [7.956, 2.404, 5.839], [1.872, 7.073, 9.381], [4.774, 8.413, 5.471], [1.101, 2.899, 10.243], [5.82, 10.1, 0.214], [1.814, 7.826, 6.628], [8.963, 8.356, 8.138], [8.816, 7.826, 2.344], [1.365, 0.686, 1.634], [0.639, 5.399, 6.767], [5.828, 0.225, 6.41], [9.056, 9.89, 0.083], [9.514, 0.744, 3.796]], "O": [[4.986, 4.695, 5.91], [1.367, 8.0, 2.641], [6.016, 9.85, 4.875], [1.0, 6.803, 5.418], [2.799, 0.049, 2.488], [1.135, 6.735, 7.871], [10.114, 3.278, 10.512], [5.081, 0.881, 10.734], [5.464, 10.042, 1.99], [10.587, 1.15, 2.421], [3.498, 6.308, 9.64], [0.599, 5.187, 2.831], [3.816, 8.024, 1.195], [10.753, 4.368, 5.426], [6.016, 6.627, 10.583], [7.501, 8.526, 3.17], [1.98, 2.138, 0.847], [9.33, 2.266, 4.748], [8.61, 0.757, 10.443], [6.181, 5.608, 3.21], [9.616, 6.973, 3.641], [9.771, 9.001, 1.427], [2.499, 8.663, 8.824], [5.001, 9.047, 9.74], [8.832, 4.215, 2.0], [1.415, 1.889, 5.16], [2.226, 4.513, 6.564], [8.494, 6.692, 1.012], [7.949, 0.565, 2.906], [7.626, 9.24, 7.406], [9.769, 9.4, 9.31], [1.094, 10.172, 0.406], [7.77, 4.348, 9.806], [4.551, 9.645, 6.785], [7.468, 0.808, 6.105], [10.268, 0.36, 7.243], [9.77, 9.992, 4.608], [4.207, 3.209, 9.596], [5.977, 7.167, 5.54], [3.503, 7.289, 6.381], [4.821, 1.572, 5.859], [8.575, 2.742, 7.548], [5.923, 0.802, 8.21], [7.388, 9.175, 0.085], [3.04, 5.54, 4.189], [3.265, 0.459, 8.686], [7.986, 5.768, 5.664], [1.688, 4.552, 10.407], [10.439, 4.522, 8.028], [8.251, 7.014, 8.942], [1.001, 1.96, 8.808], [0.804, 7.224, 0.001], [3.976, 2.896, 3.653], [9.883, 8.242, 6.677], [3.964, 8.471, 3.874], [1.511, 9.54, 6.414], [4.26, 4.715, 1.121], [6.476, 2.775, 1.482], [6.868, 3.473, 4.935]], "Sr": [[2.979, 0.268, 5.006], [6.612, 5.454, 8.034]], "Y": [[0.198, 2.508, 6.777], [9.144, 4.69, 4.111], [4.185, 6.356, 2.701], [10.491, 5.276, 0.814], [8.019, 8.143, 5.343], [8.159, 0.492, 8.206], [1.103, 10.56, 8.87], [6.82, 4.832, 1.131], [4.373, 2.372, 1.507], [1.81, 3.707, 4.135], [8.556, 2.131, 1.337]]}}, "structure_relaxed_by_dft": {"cubic_cell_side_angstrom": 10.755, "positions_angstrom": {"Al": [[3.414, 5.577, 5.893], [4.6, 1.541, 9.136], [3.441, 4.621, 10.298], [3.806, 9.366, 2.377], [4.513, 7.514, 10.431], [0.753, 8.578, 1.129], [10.55, 9.792, 6.12], [0.683, 6.787, 3.692], [7.56, 7.421, 10.464], [9.189, 3.756, 8.978], [5.095, 3.046, 5.016], [3.942, 9.631, 8.427], [6.37, 5.506, 4.965], [6.726, 10.083, 3.265], [7.959, 2.403, 5.836], [1.872, 7.07, 9.384], [4.774, 8.411, 5.471], [1.101, 2.898, 10.253], [5.821, 10.103, 0.211], [1.806, 7.818, 6.617], [8.968, 8.354, 8.141], [8.816, 7.828, 2.348], [1.366, 0.687, 1.641], [0.634, 5.397, 6.768], [5.835, 0.221, 6.407], [9.052, 9.89, 0.094], [9.506, 0.74, 3.79]], "O": [[4.976, 4.697, 5.888], [1.375, 7.981, 2.633], [6.008, 9.852, 4.873], [0.998, 6.788, 5.416], [2.802, 0.052, 2.494], [1.145, 6.728, 7.871], [10.11, 3.269, 10.512], [5.068, 0.881, 10.723], [5.46, 10.047, 1.99], [10.58, 1.141, 2.415], [3.497, 6.307, 9.639], [0.591, 5.17, 2.827], [3.815, 8.036, 1.184], [10.752, 4.357, 5.432], [6.009, 6.626, 10.581], [7.494, 8.52, 3.172], [1.977, 2.145, 0.863], [9.319, 2.271, 4.725], [8.604, 0.758, 10.445], [6.164, 5.614, 3.207], [9.625, 6.971, 3.635], [9.776, 8.999, 1.432], [2.505, 8.661, 8.84], [5.012, 9.049, 9.727], [8.821, 4.223, 1.994], [1.4, 1.873, 5.152], [2.223, 4.508, 6.563], [8.487, 6.698, 1.018], [7.942, 0.557, 2.904], [7.63, 9.236, 7.402], [9.766, 9.396, 9.32], [1.106, 10.17, 0.411], [7.777, 4.353, 9.814], [4.555, 9.64, 6.785], [7.477, 0.805, 6.101], [10.267, 0.359, 7.242], [9.764, 9.99, 4.609], [4.208, 3.218, 9.573], [5.982, 7.168, 5.555], [3.497, 7.287, 6.368], [4.833, 1.574, 5.852], [8.579, 2.742, 7.548], [5.923, 0.803, 8.202], [7.386, 9.173, 0.094], [3.022, 5.545, 4.179], [3.265, 0.463, 8.671], [7.991, 5.771, 5.656], [1.688, 4.551, 10.412], [10.435, 4.525, 8.032], [8.245, 7.016, 8.94], [0.992, 1.952, 8.822], [0.799, 7.22, 0.003], [3.973, 2.895, 3.654], [9.894, 8.243, 6.681], [3.966, 8.471, 3.873], [1.517, 9.535, 6.411], [4.257, 4.706, 1.121], [6.468, 2.769, 1.494], [6.869, 3.48, 4.942]], "Sr": [[2.988, 0.272, 5.013], [6.62, 5.453, 8.026]], "Y": [[0.21, 2.503, 6.786], [9.146, 4.681, 4.107], [4.17, 6.363, 2.69], [10.47, 5.278, 0.806], [8.03, 8.137, 5.345], [8.16, 0.492, 8.203], [1.103, 10.554, 8.872], [6.805, 4.831, 1.135], [4.367, 2.364, 1.515], [1.801, 3.697, 4.13], [8.553, 2.138, 1.34]]}}, "run_times": ["melt and quench on the learned potential PET-MAD-S 1.6 (with VASP's single points, to correct its pressure), 6 runs (99 atoms): 3,984 to 11,022 s each on 4 vCPUs (AMD EPYC, Intel Xeon).", "r²SCAN+rVV10 relaxation in VASP, 6 runs (99 atoms): 216 to 707 s each on 16 vCPUs (AMD EPYC, Intel Xeon).", "r²SCAN response to a field in VASP, 4 runs (99 atoms): 1,323 to 1,941 s each on 16 vCPUs (AMD EPYC).", "r²SCAN+rVV10 force constants in VASP, 4 runs (99 atoms): 408 to 639 s each on 16 vCPUs (AMD EPYC, Intel Xeon).", "r²SCAN+rVV10 elastic constants in VASP, 6 runs (99 atoms): 701 to 1,044 s each on 16 vCPUs (AMD EPYC, Intel Xeon).", "HSE06 levels in VASP, 4 runs (99 atoms): 157 to 180 s each on 16 vCPUs (AMD EPYC, Intel Xeon).", "r²SCAN optical spectrum in VASP, 4 runs (99 atoms): 482 to 807 s each on 16 vCPUs (AMD EPYC)."]}